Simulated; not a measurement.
{"formula": "Rb3Cu2MgCl9", "space_group": "P-3m1", "property": "refractive index and optical absorption", "method": {"name": "r²SCAN by independent particles, moved to HSE06's gap, without excitons, local fields, phonons or spin–orbit coupling", "program": "dft", "known_error": "We have no test on magnets, and in our tests on 54 other crystals with direct gaps over 1.2 eV, it missed the refractive index measured below the gap by 3% on average."}, "notes": ["The onsets share the error of HSE06's gap. In our tests on 44 magnetic insulators of 3d metals, HSE06 missed the measured gap, mostly an edge of absorption, by 0.7 eV on average, and was usually too wide.", "The remaining notes are on the crystal's structure and ground state.", "r²SCAN can choose the wrong magnetic order, or give one to a crystal that really has none."], "caution": "Some of these results are doubtful; see the notes after them.", "values": {"refractive_index_at_long_wavelengths": 2.75, "electronic_permittivity": 7.54, "refractive_index_at_589_nm": 0.83, "refractive_index_at_589_nm_by_polarisation": {"across c": 0.69, "along c": 1.16}, "birefringence_at_long_wavelengths": 0.607, "birefringence_at_589_nm": 1.277, "abbe_number": null, "onset_of_direct_absorption_at_1_per_μm_eV": 1.1, "onset_above_band_gap_eV": 0.0, "onset_of_direct_absorption_at_10_per_μm_eV": 1.3, "direct_absorption_at_589_nm_per_μm": 36, "efficiency_of_an_ideal_solar_cell_0.5_μm_thick_by_direct_absorption_percent": 32.7}, "structure": {"cell": {"a": 6.949, "c": 8.519}, "sites": [["Rb", "1a", 0, 0, 0], ["Rb", "2d", "1/3", "2/3", 0.3355], ["Cu", "2d", "1/3", "2/3", 0.8399], ["Mg", "1b", 0, 0, 0.5], ["Cl", "3e", 0.5, 0, 0], ["Cl", "6i", 0.1688, 0.8312, 0.6714]], "relaxed_in": "r²SCAN", "starting_structure": "a calculated one from the Alexandria database"}, "ground_state": {"method": "r²SCAN", "program": "dft", "energy_above_hull_meV_per_atom": 36, "magnetic_order": "antiferromagnetic", "kind_of_order_is_decided_in_this_method": false}, "notes_on_the_results": {"notes": ["Every transition is moved up by 0.89 eV, which makes the least direct gap 1.10 eV, as in HSE06. That is also its band gap.", "The transition across r²SCAN's least direct gap is weak: its Kane energy 2|p|²/m is 0.21 eV, as a mean over polarisations (0.15 across c and 0.33 along c). No transition at that point up to 3.0 eV higher has a mean Kane energy of 1 eV.", "Some polarisation reaches 1 per μm at 1.10 eV, and at 1.22 eV all of them do, a spread of 0.12 eV.", "Up to 8 eV, the mean ε₂, smoothed by 0.1 eV, has peaks of 17 at 1.5 eV and 0.65 at 4.4 eV.", "Light of 589 nm lies above the direct gap, so the index there is the real part of a complex one, which we haven't tested and which can change fast with the wavelength. The mean index doesn't rise from 656 nm to 486, where it is 2.41 and 0.81, so it has no Abbe number.", "Sunlight (AM1.5G) offers 44.2 mA/cm² above the band gap of 1.10 eV, of which a film 500 nm thick on a mirror, with no reflection at its front, absorbs 43.9. With only the radiative loss of a perfect absorber with that gap, a film's efficiency would be 32.7%. That is as uncertain as the absorption near the edge.", "The shift exceeds the gap that it corrects, so the strength of the absorption near the edge is uncertain. Where that absorption is strong, the index is uncertain too, even at long wavelengths. In a magnet one shift for all transitions is crude, and those within an ion's own shell, which colour many such crystals, are missing. Its magnetic order, with its orbitals, has less symmetry than the given structure, and so adds to any difference between polarisations. Domains, or warmth, would average that part out.", "The order of its spins splits polarisations that the given structure makes alike, so the spread of the onsets is unsure, and the birefringence may owe something to that order.", "The remaining notes are on the crystal's structure and ground state.", "The magnetic order is undecided, since the states that were compared may fill their orbitals differently.", "In its magnetic order, a distortion strains the crystal by up to 1.2% and shifts atoms by up to 0.06 Å, which is averaged out in the structure that is given.", "Without a U, the gap in r²SCAN of a compound with moments on an open d shell can be several times too narrow."]}, "run_times": {"this_property": ["HSE06 single point with band energies (30 atoms, 12 k-points, bands at 8 k-points, spin-polarised): 1.7 min on 32 vCPUs (Intel Xeon).", "r²SCAN single point with independent-particle optics (30 atoms, 144 k-points, 269 bands, k·p interpolation between the k-points, spin-polarised): 5.7 min on 16 vCPUs (Intel Xeon).", "r²SCAN single point with independent-particle optics (30 atoms, 144 k-points, 1 k-point for the optics, 37 empty bands, spin-polarised): 3.1 min on 16 vCPUs (Intel Xeon).", "Together these used 3.3 vCPU-hours."]}}